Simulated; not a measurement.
{"formula": "YIr2O6", "space_group": "P-31m", "property": "relaxed structure and formation energy", "method": {"name": "r²SCAN", "program": "Our DFT code, and our DFT code for spin–orbit coupling, in r²SCAN's locally collinear form", "known_error": "On oxides and halides in our tests, it missed measured formation enthalpies by 0.07 eV per atom and volumes by 1% on average. Its competing phases and elements may have used one too. Put on one zero, their energies agreed within 0.13 meV per atom in nine of ten, but about one magnetic run in fifty ended in another state."}, "notes": ["A learned potential took the relaxation's first steps, and DFT finished it. No distortion of lower symmetry was looked for, except any that an order of spins or orbitals brings, so the crystal may be unstable against one.", "The values with spin–orbit coupling rest on a further run, with no atom moved and the spins started along c. All the others leave it out. In our tests on six compounds, our DFT code and VASP differed by 0.01 eV per atom on average in the coupling's effect on the formation energy.", "The hull is built from a list of measured and predicted phases of these elements, in the same method. Most of those were relaxed by a learned potential and then loosely by DFT, which in a few left the potential's cell as it was.", "In our tests the cohesive energies of 22 transition metals missed by 0.4 eV per atom on average, and a compound carries its elements' errors in proportion.", "The formation energy is relative to hcp Y (ferromagnetic in r²SCAN, unlike the real metal; the moments lower that metal by about 40 meV per Y atom), fcc Ir and O₂ molecules.", "Our list of phases has no other structure of this formula, so none was compared.", "Its gap is called direct or indirect in the zone of the magnetic cell, which is twice as large as the crystal's primitive cell and folds its bands.", "Its two gaps alone don't show whether spin–orbit coupling has inverted the bands.", "With spin–orbit coupling a gap in r²SCAN is usually too narrow, unless the bands are inverted, so it needn't be nearer the real one than the gap without.", "The magnetic orders were compared without spin–orbit coupling, which is strong on Ir, and can change which is lowest.", "r²SCAN can choose the wrong magnetic order, or give one to a crystal that really has none."], "caution": "Some of these results are doubtful; see the notes after them.", "values": {"formation_energy_eV_per_atom": -1.658, "energy_above_hull_meV_per_atom": 70, "cohesive_energy_eV_per_atom": 5.59, "band_gap_eV": 0.37, "gap_is_direct": false, "least_direct_gap_eV": 0.46, "density_g_per_cm3": 8.43, "volume_Å3_per_atom": 12.46, "magnetic_order": "antiferromagnetic", "kind_of_order_is_decided_in_this_method": true, "net_moment_μB_per_formula_unit": 0.0, "formation_energy_with_spin_orbit_eV_per_atom": -1.689, "band_gap_with_spin_orbit_eV": 0.17, "dimensions_of_bonding": 3, "is_polar": false, "nearest_neighbours_Å": {"Ir–O": 1.98, "Y–O": 2.29}, "neighbours": {"Y": "6 O at 2.29 Å [YO₆ octahedron]", "Ir": "6 O at 1.98 Å [IrO₆ octahedron, angles 81 to 94°]", "O": "2 Ir at 1.98 Å (99° apart) and 1 Y at 2.29 Å"}, "shortest_distances_of_other_pairs_Å": {"Ir–Ir": 3.01, "Y–Ir": 3.84}, "lowest_mixture_of_other_formulas": [{"formula": "IrO2", "space_group": "P4_2/mnm", "share_of_atoms": 0.556, "formation_energy_eV_per_atom": -0.949, "structure_is_from": "the Materials Project"}, {"formula": "Y3IrO7", "space_group": "Cmcm", "share_of_atoms": 0.407, "formation_energy_eV_per_atom": -2.945, "structure_is_from": "Alexandria"}, {"formula": "O2", "space_group": "C2/m", "share_of_atoms": 0.037, "formation_energy_eV_per_atom": -0.028, "structure_is_from": "the Materials Project"}], "energy_above_that_mixture_meV_per_atom": 70}, "structure": {"cell": {"a": 5.205, "c": 4.779}, "sites": [["Y", "1a", 0, 0, 0], ["Ir", "2d", "1/3", "2/3", 0.5], ["O", "6k", 0.3583, 0, 0.2785]], "relaxed_in": "r²SCAN", "before_relaxation": {"source": "a calculated one from the Alexandria database", "space_group": "P-31m", "cell": {"a": 5.261, "c": 4.832}, "sites": [["Y", "1a", 0, 0, 0], ["Ir", "2d", "1/3", "2/3", 0.5], ["O", "6k", 0.3582, 0, 0.2778]]}}, "notes_on_the_results": {"notes": ["Through its 6 O, Y shares corners with 12 Ir. Through its 6 O, Ir shares edges with 3 Ir, and corners with 6 Y.", "Without a U, the gap in r²SCAN of a compound with moments on an open d shell can be several times too narrow.", "The two runs' gaps are 0.17 eV with the coupling and 0.37 eV without it.", "With spin–orbit coupling, Ir's spin density can point many ways within each atom, and r²SCAN has no unique form for that. The run with it takes the locally collinear form, which follows the spin's direction at each point. The gap and Ir's spin can depend strongly on that choice, and on the code. The projected form, which is our DFT code's default and takes only the spin along one axis, tends to give narrower gaps, and the multicollinear form wider ones. None is known to be the most accurate. We haven't tested this form's energies or densities of states against another code."]}, "run_times": {"relaxation_and_ground_state": ["The learned potential PET-MAD, first guess at the structure, which DFT may not use (9 atoms): 9 s on 4 vCPUs (Intel Xeon).", "Our DFT code, r²SCAN single point, 12 runs: from 5 s (9 atoms, 96 k-points, spin-polarised) to 57 s (18 atoms, 600 k-points, spin-polarised) on 4 vCPUs, summing to 4.3 min.", "Our DFT code, r²SCAN relaxation (9 atoms, 392 k-points, spin-polarised, 6 steps): 67 s on 4 vCPUs (AMD EPYC 7571).", "Our DFT code, r²SCAN single point, 2 runs (spin-polarised, light settings): 26 s (18 atoms, 108 k-points) and 45 s (9 atoms, 6×6×6 k-mesh) on 4 vCPUs (Intel Xeon).", "Our DFT code, r²SCAN single point with band energies (18 atoms, 600 k-points, bands at 73 k-points, spin-polarised): 37 s on 4 vCPUs (AMD EPYC 9R45).", "Our DFT code, r²SCAN single point with band energies (18 atoms, 600 k-points, bands at 36 k-points, spin-polarised): 41 s on 16 vCPUs (AMD EPYC).", "Our DFT code, r²SCAN single point with band energies (18 atoms, 600 k-points, bands at 33 k-points, spin-polarised): 3 s on one H100 GPU.", "Our DFT code, r²SCAN single point with band energies (18 atoms, 75 k-points, bands at 11 k-points, spin-polarised): 38 s on 4 vCPUs (Intel Xeon).", "Our DFT code, r²SCAN+SOC single point with band energies (18 atoms, 75 k-points, bands at 11 k-points, with a search for the band edges over many further k-points): 5.1 min on 4 vCPUs (Intel Xeon).", "Together these used 63 vCPU-minutes and 3 s of an H100."]}}